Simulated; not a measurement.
{"formula": "CsGaH4", "space_group": "Pnma", "property": "electric field gradients and quadrupole couplings", "method": {"name": "r²SCAN", "program": "dft", "known_error": "In our tests on 74 crystals, 83 quadrupole couplings of various elements lay typically 10% from the measured ones, and within 25% four times in five, though small ones can be far off."}, "notes": ["The gradients are for atoms at rest. Vzz is the tensor's principal value of largest size. A coupling is the size of eQVzz/h, for the isotope's tabulated quadrupole moment Q (Stone, IAEA, INDC(NDS)-0833, 2021). A site's number counts its element's sites in the structure's order.", "Our tests had no ²H.", "The remaining notes are on the crystal's structure and ground state.", "The gap in r²SCAN is typically 20 to 30% too narrow, by our tests."], "structure": {"cell": {"a": 9.974, "b": 5.839, "c": 7.95}, "sites": [["Cs", "4c", 0.1966, 0.25, 0.1517], ["Ga", "4c", 0.0405, 0.25, 0.704], ["H", "4c", 0.1323, 0.25, 0.5416], ["H", "4c", 0.3853, 0.25, 0.8385], ["H", "8d", 0.0735, 0.0298, 0.815]], "relaxed_in": "r²SCAN", "starting_structure": "a calculated one from the Open Quantum Materials Database"}, "values": {"sites": {"Cs": {"Vzz_1e21_V_per_m2": -2.01, "asymmetry": 0.03, "isotope": "133Cs", "quadrupole_coupling_size_MHz": 0.167, "highest_NQR_line_MHz": 0.036}, "Ga": {"Vzz_1e21_V_per_m2": -1.54, "asymmetry": 0.28, "Vzz_axis": "at 29° to the line to its nearest atom, an H", "isotope": "69Ga", "quadrupole_coupling_size_MHz": 6.38, "highest_NQR_line_MHz": 3.23}, "H1": {"Vzz_1e21_V_per_m2": 1.05, "asymmetry": 0.01, "isotope": "2H", "quadrupole_coupling_size_MHz": 0.072, "highest_NQR_line_MHz": 0.054}, "H2": {"Vzz_1e21_V_per_m2": 1.02, "asymmetry": 0.01, "isotope": "2H", "quadrupole_coupling_size_MHz": 0.07, "highest_NQR_line_MHz": 0.053}, "H3": {"Vzz_1e21_V_per_m2": 0.96, "asymmetry": 0.01, "isotope": "2H", "quadrupole_coupling_size_MHz": 0.066, "highest_NQR_line_MHz": 0.05}}}, "ground_state": {"method": "r²SCAN", "program": "dft", "energy_above_hull_meV_per_atom": 0, "magnetic_order": "none"}, "notes_on_the_results": {"notes": ["By Löwdin's projections, Ga's p orbital along the axis of Vzz holds 0.71 electrons, and the two across it 0.68 each on average. These counts move charge from anions to cations, so they compare only between sites with like neighbours, and to about 0.03 electron. In our tests an imbalance of under 0.2 electron followed the gradient poorly."]}, "run_times": {"this_property": ["r²SCAN single point with electric field gradients (24 atoms, 90 k-points): 7 s on 16 vCPUs (AMD EPYC).", "r²SCAN single point (24 atoms, 90 k-points): 9 s on 16 vCPUs (AMD EPYC).", "Together these used 4.3 vCPU-minutes."]}}